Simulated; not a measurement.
{"formula": "ZnS", "space_group": "P3m1", "property": "large polarons", "method": {"name": "r²SCAN, by Fröhlich's model and Feynman's solution of it, from the band masses, the Born charges and the vibrations at Γ", "program": "dft", "known_error": "In our tests on six simple semiconductors and halides, the electrons' coupling lay within 20% of the value that follows from measurements in five (listed by Devreese, arXiv:cond-mat/0004497) and was half of it in CuCl (whose measured phonon we took from memory), and holes, edges of d or f bands and compounds of Pb, Bi or Po weren't tested."}, "notes": ["Masses are in electron masses, at the polar phonons' energy from each band edge, and α is the Fröhlich coupling. The model leaves out short-range forces, which can trap a carrier whatever its α.", "The remaining notes are on the crystal's structure and ground state.", "The gap in r²SCAN is typically 20 to 30% too narrow, by our tests."], "structure": {"cell": {"a": 3.809, "c": 43.623}, "sites": [["Zn", "1a", 0, 0, 0], ["Zn", "1a", 0, 0, 0.143], ["Zn", "1a", 0, 0, 0.2861], ["Zn", "1a", 0, 0, 0.4291], ["Zn", "1a", 0, 0, 0.6431], ["Zn", "1a", 0, 0, 0.786], ["Zn", "1b", "1/3", "2/3", 0.0714], ["Zn", "1b", "1/3", "2/3", 0.2145], ["Zn", "1b", "1/3", "2/3", 0.3576], ["Zn", "1b", "1/3", "2/3", 0.5718], ["Zn", "1b", "1/3", "2/3", 0.8573], ["Zn", "1c", "2/3", "1/3", 0.5004], ["Zn", "1c", "2/3", "1/3", 0.7145], ["Zn", "1c", "2/3", "1/3", 0.9287], ["S", "1a", 0, 0, 0.0535], ["S", "1a", 0, 0, 0.1966], ["S", "1a", 0, 0, 0.3396], ["S", "1a", 0, 0, 0.4826], ["S", "1a", 0, 0, 0.6966], ["S", "1a", 0, 0, 0.8395], ["S", "1b", "1/3", "2/3", 0.125], ["S", "1b", "1/3", "2/3", 0.2681], ["S", "1b", "1/3", "2/3", 0.4112], ["S", "1b", "1/3", "2/3", 0.6253], ["S", "1b", "1/3", "2/3", 0.9108], ["S", "1c", "2/3", "1/3", 0.5539], ["S", "1c", "2/3", "1/3", 0.7681], ["S", "1c", "2/3", "1/3", 0.9822]], "relaxed_in": "r²SCAN", "starting_structure": "a calculated one from the Materials Project"}, "values": {"electron_frohlich_coupling": 0.53, "electron_polaron_binding_meV": 23, "electron_polaron_mass_m_e": 0.22, "hole_frohlich_coupling": null, "hole_polaron_binding_meV": null, "hole_polaron_mass_m_e": null, "mean_longitudinal_polar_phonon_meV": 42}, "ground_state": {"method": "r²SCAN", "program": "dft", "energy_above_hull_meV_per_atom": 0, "magnetic_order": "none"}, "notes_on_the_results": {"notes": ["ε∞ is 5.41 and ε₀ is 8.48, and 1/ε∞ − 1/ε₀, as a mean over directions, is 0.0668. The longitudinal polar modes that screen most lie at about 42 meV.", "Electrons, at Γ: the conductivity mass is 0.20, and α uses ⟨√m⟩² = 0.20. Summed over the polar modes, α is 0.53, and with a mean phonon of 42 meV the length √(ħ/2mω) is 21.4 Å. The polaron is bound by 22.6 meV, and its mass is 0.22.", "Holes, at Γ: the conductivity mass is 1.4, and α uses ⟨√m⟩² = 1.0, over 3 bands. Summed over the polar modes, α is 1.20, and with a mean phonon of 42 meV the length √(ħ/2mω) is 9.4 Å. The polaron is bound by 51.8 meV, and its mass is 1.8. With the band's anisotropy, the coupling adds to the polaron's mass, to first order, as α = 1.42 would in a round band. By direction and band, the masses run from about 0.16 to 9.5 or more, so one mass stands for them only roughly. None of these numbers for the holes counts as a value, since in some directions their band turns back short of the energy at which its mass is fitted, so that the fitted masses jump from one direction to the next.", "Each band within 0.12 eV of an edge is calculated out to 0.4 Å⁻¹ from it, and interpolated smoothly between the calculated directions. The conductivity mass is from the carriers' mean squared speed in those bands, by Boltzmann's weights. Their kT is set to two fifths of the phonons' energy, so that a parabolic band's current would be carried at that energy.", "For the coupling and the range of masses, a band is taken as a parabola in each direction, which understates α and the polaron's mass where it flattens further out. Where it doesn't reach the phonons' energy, the parabola is fitted where it comes nearest to that, and is rough. In the coupling, a split-off band counts by its Boltzmann factor at 300 K, or is left out if it's over 0.04 eV away and flat in some direction. A polaron's mass is the conductivity mass times the factor that Feynman's whole solution gives for the ellipsoid that best fits its band."]}, "run_times": {"this_property": ["r²SCAN DFPT Γ-point phonons, permittivity and Born charges with their ground state (28 atoms, 49 k-points, further k-points of its own for the field's response): 3.0 min on 16 vCPUs (AMD EPYC).", "r²SCAN single point with band energies (28 atoms, 36 k-points, bands at 56 k-points): 35 s on 16 vCPUs (AMD EPYC).", "Together these used 57 vCPU-minutes."]}}